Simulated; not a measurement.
{"material": "amorphous Si₆₁B₂₆Ba₇Ti₆ oxide", "family": "silicate glasses and oxynitrides", "design": {"base": "Si", "second": "B", "second_percent": 26, "third": "Ba", "third_percent": 7, "fourth": "Ti", "fourth_percent": 6, "nitrogen": 0}, "nominal_atomic_percent": {"B": 9.29, "Ba": 2.5, "O": 64.29, "Si": 21.79, "Ti": 2.14}, "method": "The learned potential PET-MAD-S 1.6 cooled 6 melts of about 100 atoms (starting temperature 4400 to 4500 K) at 120 K/ps, with its pressure corrected to DFT's, to 45% of their starting temperature, and then to 300 K in a few ps. r²SCAN+rVV10 then relaxed each glass's atoms and volume at 0 K. Springs kept the hot anions from pairing. So fast a quench leaves more disorder than a real glass has, and the composition may really crystallise or unmix. VASP then calculated the cells in r²SCAN+rVV10 at one k-point, without spin. A cell counts as relaxed if no force is over 0.15 eV/Å. A learned potential proposes how the ions follow a strain or a field, and directions in which it slides are pinned. That can leave one cell's modulus a fifth too high. The moduli are Voigt's averages, an upper bound. Neighbours are counted within 1.32 times the cation's usual distance to its three nearest anions, and their means are over the cations. The mean bond length averages each kind of bond's median. The formation energy is from the elements' crystals and molecules, whose runs had their own cutoff and k-meshes, with no correction. The electrons' responses are plain r²SCAN's. The spectrum is of independent electrons on a finer mesh, with the empty bands raised by HSE06's shift. Tauc's line is fitted where α is 30,000 to 100,000 per cm, and no gap is given where it ends well below the cells' lowest transitions. The index is at 633 nm, from ε∞ in a finite field, with that spectrum's dispersion.", "check_against_measurements": {"summary": "Against measurements on dense films and bulk glasses of oxides and oxynitrides, this method's mean error, and its root-mean-square error in a change, were: density 1% low and 5% (45 cases); Young's modulus 18% low and 21% (29 cases); index 1% high and 3% (34 cases); dielectric constant κ 3% low and 37% (76 cases); Tauc gap 13% low and 23% (31 cases, and 1 with no value). Over amorphous materials of all sorts, they were 1% high and 2% for 50 bond lengths, and 1% high and 13% for 53 coordination numbers. No formation energy or thermal conductivity was compared.", "properties": {"density": {"bar": "met", "least_change_taken_as_resolved": "12%"}, "Young's modulus": {"bar": "missed, with an error in a change of 21% (23% among films), against a bar of 11% and 64% for predicting no change", "least_change_taken_as_resolved": "26%"}, "refractive index": {"bar": "missed, with an error in a change of 4.1% among films, against a bar of 3.5% and 19% for predicting no change", "least_change_taken_as_resolved": "7%"}, "dielectric constant κ": {"bar": "missed, with an error in a change of 37% (45% among films), against a bar of 15% and 90% for predicting no change", "least_change_taken_as_resolved": "57%"}, "Tauc gap": {"bar": "missed, with an error in a change of 23%, against a bar of 9% and 39% for predicting no change", "least_change_taken_as_resolved": "26%"}, "mean bond length": {"bar": "missed, with an error in a change of 2.7% among films, against a bar of 2% and 22% for predicting no change", "least_change_taken_as_resolved": "4%"}, "mean coordination number": {"bar": "missed, with an error in a change of 13% (15% among films), against a bar of 10% and 69% for predicting no change", "least_change_taken_as_resolved": "17%"}}}, "density_g_per_cm3": {"mean": 2.502, "standard_error": 0.028, "cells": 6}, "youngs_modulus_gpa": {"mean": 49.021, "standard_error": 2.066, "cells": 6}, "refractive_index": {"mean": 1.528, "standard_error": 0.006, "cells": 4}, "static_dielectric_constant": {"mean": 4.883, "standard_error": 0.069, "cells": 4}, "tauc_gap_ev": {"mean": 5.19, "standard_error": 0.444, "cells": 4}, "mean_coordination": {"mean": 3.991, "standard_error": 0.038, "cells": 6}, "mean_bond_length_angstrom": {"mean": 1.734, "standard_error": 0.013, "cells": 6}, "formation_energy_ev_per_atom": {"mean": -2.919, "standard_error": 0.009, "cells": 6}, "reuss_lower_bound_on_youngs_modulus_gpa": 42.501, "neighbours": {"B": {"O": {"number": 3.036, "median_distance_angstrom": 1.368}}, "Ba": {"O": {"number": 7.0, "median_distance_angstrom": 2.851}}, "O": {"B": {"number": 0.439, "median_distance_angstrom": 1.368}, "Ba": {"number": 0.271, "median_distance_angstrom": 2.851}, "Si": {"number": 1.359, "median_distance_angstrom": 1.62}, "Ti": {"number": 0.147, "median_distance_angstrom": 1.817}}, "Si": {"O": {"number": 4.015, "median_distance_angstrom": 1.62}}, "Ti": {"O": {"number": 4.385, "median_distance_angstrom": 1.817}}}, "spectrum": {"note": "Near and below the gap it includes the defect states that so fast a quench leaves.", "photon_energy_ev": [4.2, 4.7, 5.2, 5.7, 6.2, 6.7, 7.2, 7.7, 8.2], "epsilon_2": [0.002, 0.006, 0.029, 0.089, 0.164, 0.456, 0.422, 0.506, 0.583]}, "notes_on_the_results": {"remarks": ["HSE06's highest filled and lowest empty levels at Γ, which may be a defect's, lie 4.05, 4.14, 4.20, 4.28 eV apart in the cells. It puts the six levels on each side of the gap 1.28 eV further apart, on average, than r²SCAN does.", "Tauc's line is fitted to the cells' mean r²SCAN spectrum of independent electrons, raised by that much, where α is 30,000 to 100,000 cm⁻¹. α first reaches 10,000 cm⁻¹ at 5.45 eV and 100,000 cm⁻¹ at 6.80 eV.", "The cells' own indices are 1.513, 1.526, 1.533, 1.540, and those cells' mean density is 2.487 g/cm³."]}, "run_times": ["melt and quench on the learned potential PET-MAD-S 1.6 (with VASP's single points, to correct its pressure), 6 runs (98 to 103 atoms): 6,328 to 7,019 s each on 4 vCPUs (AMD EPYC).", "r²SCAN+rVV10 relaxation in VASP, 6 runs (98 to 103 atoms): 583 to 1,561 s each on 16 vCPUs (AMD EPYC, Intel Xeon).", "r²SCAN response to a field in VASP, 4 runs (98 to 103 atoms): 1,439 to 1,794 s each on 16 vCPUs (AMD EPYC).", "r²SCAN response to a field in VASP (again, by damped steps, as the Born charges had missed their sum rule), 3 runs (98 to 103 atoms): 1,542 to 2,650 s each on 16 vCPUs (AMD EPYC, Intel Xeon).", "r²SCAN+rVV10 force constants in VASP, 4 runs (98 to 103 atoms): 673 to 883 s each on 16 vCPUs (AMD EPYC).", "r²SCAN+rVV10 elastic constants in VASP, 6 runs (98 to 103 atoms): 600 to 1,398 s each on 16 vCPUs (AMD EPYC, Intel Xeon).", "HSE06 levels in VASP, 4 runs (98 to 103 atoms): 199 to 258 s each on 16 vCPUs (AMD EPYC, Intel Xeon).", "r²SCAN optical spectrum in VASP, 4 runs (98 to 103 atoms): 370 to 864 s each on 16 vCPUs (AMD EPYC, Intel Xeon)."]}